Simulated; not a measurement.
{"series": "Ions by the loss of Cl from MCl4(NHMe2), in the gas", "what_changes": "the central atom, M", "about": "These values are gathered from the members' own records, and the series may have further members that aren't given here. A pair of members is compared in the methods that have both. The methods disagree on it if two put it in opposite orders, each by more than any stated margin, and it's otherwise too close to tell if one is within that margin. Signs are counted likewise. A percentage is null where the mean size is within the margin. Agreement between methods doesn't show that they're right.", "quantities": [{"quantity": "the threshold at 0 K of dissociative attachment, with the electron on what is lost, in eV"}, {"quantity": "the threshold at 0 K of dissociative ionisation, in eV", "methods_and_checks": ["A threshold is the least energy that an electron has to bring for the parts at rest, with no barrier or resonance calculated, and a negative one means that the step gives out energy. Single points in PySCF, in a triple-zeta basis with diffuse functions (quadruple zeta for CCSD(T)), on ωB97X-D3(BJ) structures, with a shared spin–orbit shift and, unless the value is vertical, zero-point energy. A member may never have been made. Each ion has the lowest form that any start reached. Other isomers weren't searched for, and may lie lower. The check that follows covers only the members that are marked as within it. On 16 measured thresholds of dissociative ionisation (of halomethanes, three hydrides and three carbonyls), ωB97M-V is off by a mean of 0.25 eV (2.1%), which passes the limit of 3% that was set beforehand, as do its trends."], "members": [{"member": "e⁻ + ZrCl4(NHMe2) → ZrCl3(NHMe2)⁺ + Cl + 2 e⁻", "ωB97M-V": 10.68, "PBE0-D3(BJ)": 10.57, "r²SCAN-D4": 10.63, "B2GP-PLYP-D3(BJ)": 10.64}, {"member": "e⁻ + HfCl4(NHMe2) → HfCl3(NHMe2)⁺ + Cl + 2 e⁻", "ωB97M-V": 10.69, "PBE0-D3(BJ)": 10.59, "r²SCAN-D4": 10.65, "B2GP-PLYP-D3(BJ)": 10.66}, {"member": "e⁻ + SiCl4(NHMe2) → SiCl3(NHMe2)⁺ + Cl + 2 e⁻", "ωB97M-V": 9.18, "PBE0-D3(BJ)": 9.17, "r²SCAN-D4": 9.19, "B2GP-PLYP-D3(BJ)": 9.06, "CCSD(T)": 9.14}, {"member": "e⁻ + GeCl4(NHMe2) → GeCl3(NHMe2)⁺ + Cl + 2 e⁻", "ωB97M-V": 9.38, "PBE0-D3(BJ)": 9.36, "r²SCAN-D4": 9.42, "B2GP-PLYP-D3(BJ)": 9.28}, {"member": "e⁻ + SnCl4(NHMe2) → SnCl3(NHMe2)⁺ + Cl + 2 e⁻", "ωB97M-V": 10.07, "PBE0-D3(BJ)": 10.02, "r²SCAN-D4": 10.12, "B2GP-PLYP-D3(BJ)": 9.99}], "agreement": {"margin": 0.05, "all methods": {"on_each_member's_sign": {"agree": 5, "disagree": 0}, "on_each_pair's_order": {"agree": 9, "disagree": 0, "too_close_to_tell": 1}}, "PBE0-D3(BJ) against ωB97M-V": {"on_each_member's_sign": {"agree": 5, "disagree": 0}, "on_each_pair's_order": {"agree": 9, "disagree": 0, "too_close_to_tell": 1}, "mean_difference": -0.058, "mean_absolute_difference_as_percent_of_the_mean_size": 0.6, "mean_absolute_difference_in_changes_between_members_as_percent_of_their_mean_size": 6.5}, "r²SCAN-D4 against ωB97M-V": {"on_each_member's_sign": {"agree": 5, "disagree": 0}, "on_each_pair's_order": {"agree": 9, "disagree": 0, "too_close_to_tell": 1}, "mean_difference": 0.002, "mean_absolute_difference_as_percent_of_the_mean_size": 0.4, "mean_absolute_difference_in_changes_between_members_as_percent_of_their_mean_size": 6.5}, "B2GP-PLYP-D3(BJ) against ωB97M-V": {"on_each_member's_sign": {"agree": 5, "disagree": 0}, "on_each_pair's_order": {"agree": 9, "disagree": 0, "too_close_to_tell": 1}, "mean_difference": -0.074, "mean_absolute_difference_as_percent_of_the_mean_size": 0.7, "mean_absolute_difference_in_changes_between_members_as_percent_of_their_mean_size": 5.6}}}, {"quantity": "the threshold at 0 K of dissociative attachment, with the electron on what remains, in eV"}]}